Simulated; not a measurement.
{"formula": "Ca2Ni12Ge7", "space_group": "P-6", "property": "electric field gradients and quadrupole couplings", "method": {"name": "r²SCAN", "program": "our DFT code", "known_error": "In our tests on 74 crystals, 83 quadrupole couplings of various elements lay typically 10% from the measured ones, and within 25% four times in five, though small ones can be far off."}, "notes": ["The gradients are for atoms at rest. Vzz is the tensor's principal value of largest size. A coupling is the size of eQVzz/h, for the isotope's tabulated quadrupole moment Q (Stone, IAEA, INDC(NDS)-0833, 2021). A site's number counts its element's sites in the structure's order.", "The gradient at Ni1, Ni2, Ni3 and Ni4 is less sure than the known error says. In our repeats of gradients over 0.3 × 10²¹ V/m² that passed our other checks, our DFT code's and VASP's sizes differed by over a quarter at 17 of 48 sites of Ni and 12 of 44 of Ir, against 4% of all others."], "caution": "Some of these results are doubtful; see the notes after them.", "structure": {"cell": {"a": 9.36, "c": 3.747}, "sites": [["Ca", "1a", 0, 0, 0], ["Ca", "1d", "1/3", "2/3", 0.5], ["Ni", "3j", 0.1133, 0.3834, 0], ["Ni", "3j", 0.3863, 0.2024, 0], ["Ni", "3k", 0.0377, 0.7535, 0.5], ["Ni", "3k", 0.555, 0.1297, 0.5], ["Ge", "1e", "2/3", "1/3", 0], ["Ge", "3j", 0.0607, 0.6053, 0], ["Ge", "3k", 0.2628, 0.0327, 0.5]], "relaxed_in": "r²SCAN", "starting_structure": "a calculated one from the Alexandria database"}, "values": {"sites": {"Ca1": {"Vzz_1e21_V_per_m2": 0.83, "asymmetry": 0.0, "Vzz_axis": "along c", "isotope": "43Ca", "quadrupole_coupling_size_MHz": 0.818, "highest_NQR_line_MHz": 0.175}, "Ca2": {"Vzz_1e21_V_per_m2": -0.67, "asymmetry": 0.0, "Vzz_axis": "along c", "isotope": "43Ca", "quadrupole_coupling_size_MHz": 0.663, "highest_NQR_line_MHz": 0.142}, "Ni1": {"Vzz_1e21_V_per_m2": -1.51, "asymmetry": 0.77, "isotope": "61Ni", "quadrupole_coupling_size_MHz": 5.91, "highest_NQR_line_MHz": 3.23}, "Ni2": {"Vzz_1e21_V_per_m2": -1.54, "asymmetry": 0.26, "isotope": "61Ni", "quadrupole_coupling_size_MHz": 6.04, "highest_NQR_line_MHz": 3.05}, "Ni3": {"Vzz_1e21_V_per_m2": -1.44, "asymmetry": 0.29, "isotope": "61Ni", "quadrupole_coupling_size_MHz": 5.65, "highest_NQR_line_MHz": 2.87}, "Ni4": {"Vzz_1e21_V_per_m2": 1.87, "asymmetry": 0.92, "isotope": "61Ni", "quadrupole_coupling_size_MHz": 7.31, "highest_NQR_line_MHz": 4.14}, "Ge1": {"Vzz_1e21_V_per_m2": 1.86, "asymmetry": 0.0, "isotope": "73Ge", "quadrupole_coupling_size_MHz": 8.79, "highest_NQR_line_MHz": 1.47}, "Ge2": {"Vzz_1e21_V_per_m2": -5.58, "asymmetry": 0.12, "isotope": "73Ge", "quadrupole_coupling_size_MHz": 26.4, "highest_NQR_line_MHz": 4.4}, "Ge3": {"Vzz_1e21_V_per_m2": 4.22, "asymmetry": 0.5, "isotope": "73Ge", "quadrupole_coupling_size_MHz": 20.0, "highest_NQR_line_MHz": 3.27}}}, "ground_state": {"method": "r²SCAN", "program": "our DFT code", "energy_above_hull_meV_per_atom": 12, "magnetic_order": "none"}, "notes_on_the_results": {"notes": ["At Ni1, Ni2, Ni3, Ni4, Ge1, Ge2 and Ge3, a coarser mesh of k-points may change the gradient by up to a quarter, or by 0.04 × 10²¹ V/m² where it is small.", "Where the asymmetry is near 1, Vzz's sign and axis say little."]}, "run_times": {"this_property": ["Our DFT code, r²SCAN single point with electric field gradients, 2 runs (21 atoms): 47 s (351 k-points) and 82 s (833 k-points) on 16 vCPUs (Intel Xeon)."]}}